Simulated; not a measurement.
{"formula": "WRh2", "space_group": "Pnma", "property": "electric field gradients and quadrupole couplings", "method": {"name": "r²SCAN", "program": "dft", "known_error": "In our tests on 74 crystals, 83 quadrupole couplings of various elements lay typically 10% from the measured ones, and within 25% four times in five, though small ones can be far off."}, "notes": ["The gradients are for atoms at rest. Vzz is the tensor's principal value of largest size. A site's number counts its element's sites in the structure's order.", "Spin–orbit coupling is left out, which can move the gradients at and beside W. In our tests it moved some heavy elements' by next to nothing, and Bi's in Bi₂Se₃ by over half.", "We haven't compared a gradient at W with measurement, so the known error doesn't cover it."], "caution": "Some of these results are doubtful; see the notes after them.", "structure": {"cell": {"a": 4.774, "b": 4.344, "c": 8.262}, "sites": [["W", "4c", 0.1704, 0.25, 0.1545], ["Rh", "4c", 0.1571, 0.25, 0.8285], ["Rh", "4c", 0.1665, 0.25, 0.4917]], "relaxed_in": "r²SCAN", "starting_structure": "a calculated one from the Alexandria database"}, "values": {"sites": {"W": {"Vzz_1e21_V_per_m2": 3.54, "asymmetry": 0.45}, "Rh1": {"Vzz_1e21_V_per_m2": 1.74, "asymmetry": 0.68, "Vzz_axis": "at 68° to its shortest bond (to W)"}, "Rh2": {"Vzz_1e21_V_per_m2": 3.03, "asymmetry": 0.14, "Vzz_axis": "at 40° to its shortest bond (to W)"}}}, "ground_state": {"method": "r²SCAN", "program": "dft", "energy_above_hull_meV_per_atom": 0, "magnetic_order": "none"}, "notes_on_the_results": {"notes": ["By Löwdin's projections, Rh1's d orbitals hold 8.20 electrons, and dxy + dx²−y² − (dxz + dyz)/2 − dz² is 0.00, with z along the axis of Vzz; Rh2's d orbitals hold 8.20 electrons, and dxy + dx²−y² − (dxz + dyz)/2 − dz² is +0.03, with z along the axis of Vzz. These counts move charge from anions to cations, so they compare only between sites with like neighbours, and to about 0.03 electron. A positive imbalance makes Vzz more positive, but uneven p orbitals, which aren't counted, often outweigh it.", "At W, a coarser mesh of k-points may change the gradient by up to a quarter, or by 0.04 × 10²¹ V/m² where it is small."]}, "run_times": {"this_property": ["r²SCAN single point with electric field gradients, 2 runs (12 atoms): 13 s (540 k-points) and 17 s (1,100 k-points) on 16 vCPUs (AMD EPYC).", "r²SCAN single point (12 atoms, 540 k-points): 15 s on 16 vCPUs (AMD EPYC).", "Together these used 12 vCPU-minutes."]}}